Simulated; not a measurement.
{"formula": "ZrV4Ru5", "space_group": "P4/mmm", "property": "Mössbauer parameters", "of": {"nucleus": "99Ru"}, "method": {"name": "r²SCAN", "program": "dft", "known_error": "In our tests its isomer shifts missed 11 measured ones by 0.06 mm/s on average, of a range of 1.9."}, "notes": ["The parameters are for atoms at rest. Velocities are for the γ ray of 89.4 keV. The coupling is eQVzz, for the excited level's tabulated quadrupole moment Q of +231 mb (Stone, IAEA, INDC(NDS)-0833, 2021). A site's number counts its element's sites in the structure's order.", "The hyperfine field rests on the calculated magnetic order, leaves out its orbital and dipolar parts, which can be as large, and isn't given as a value. In our tests on two oxides, with parallel spins, it was 0.9 and 2.9 times the measured one.", "The isomer shift is against Ru metal, from the density at the nucleus by a straight line that is fitted to the measured shifts of 11 sites. Four of those are complex ions, which we calculated in salts of our own choice. We haven't compared this nucleus's calculated couplings with measured ones.", "The gradients are those of the magnetic state, whose order, uneven filling of the orbitals or slight distortion can give a site a gradient or an asymmetry that the structure's symmetry forbids.", "The remaining notes are on the crystal's structure and ground state.", "r²SCAN can give a metal moments that are too large, or that the real one lacks, and can choose the wrong order."], "caution": "The crystal's structure or ground state is in some doubt; see the notes after the results.", "values": {"sites": {"Ru1": {"isomer_shift_mm_per_s": 0.07, "quadrupole_coupling_mm_per_s": 0.05, "Vzz_1e21_V_per_m2": 0.6, "asymmetry": 0, "Vzz_axis": "along c", "contact_hyperfine_field_T": null}, "Ru2": {"isomer_shift_mm_per_s": 0.08, "quadrupole_coupling_mm_per_s": -0.43, "Vzz_1e21_V_per_m2": -5.58, "asymmetry": 0, "Vzz_axis": "along c", "contact_hyperfine_field_T": null}, "Ru3": {"isomer_shift_mm_per_s": 0.08, "quadrupole_coupling_mm_per_s": -0.05, "Vzz_1e21_V_per_m2": -0.64, "asymmetry": 0, "Vzz_axis": "along c", "contact_hyperfine_field_T": null}}, "mean_isomer_shift_mm_per_s": 0.08}, "structure": {"cell": {"a": 2.978, "c": 16.047}, "sites": [["Zr", "1a", 0, 0, 0], ["V", "2g", 0, 0, 0.2131], ["V", "2g", 0, 0, 0.405], ["Ru", "1d", 0.5, 0.5, 0.5], ["Ru", "2h", 0.5, 0.5, 0.1311], ["Ru", "2h", 0.5, 0.5, 0.3139]], "relaxed_in": "r²SCAN", "starting_structure": "a calculated one from the Alexandria database"}, "ground_state": {"method": "r²SCAN", "program": "dft", "energy_above_hull_meV_per_atom": 45, "magnetic_order": "antiferromagnetic", "kind_of_order_is_decided_in_this_method": false}, "notes_on_the_results": {"notes": ["At Ru1 the calculation gives a contact hyperfine field of size 4.8 T.", "At Ru2 the calculation gives a contact hyperfine field of size 0.6 T.", "At Ru3 the calculation gives a contact hyperfine field of size 2.1 T.", "By Löwdin's projections, Ru1's d orbitals hold 7.35 electrons, and dxy + dx²−y² − (dxz + dyz)/2 − dz² is +0.01, with z along the axis of Vzz; Ru2's d orbitals hold 7.33 electrons, and dxy + dx²−y² − (dxz + dyz)/2 − dz² is −0.10, with z along the axis of Vzz; Ru3's d orbitals hold 7.34 electrons, and dxy + dx²−y² − (dxz + dyz)/2 − dz² is +0.01, with z along the axis of Vzz. These counts move charge from anions to cations, so they compare only between sites with like neighbours, and to about 0.03 electron. A positive imbalance makes Vzz more positive, but uneven p orbitals, which aren't counted, often outweigh it.", "The remaining notes are on the crystal's structure and ground state.", "The magnetic order is undecided, since the lowest states are too close to rank with confidence."]}, "run_times": {"this_property": ["r²SCAN single point with electric field gradients, 2 runs (20 atoms, spin-polarised): 56 s (288 k-points) and 95 s (648 k-points) on 16 vCPUs (AMD EPYC).", "r²SCAN single point (20 atoms, 288 k-points, spin-polarised): 57 s on 16 vCPUs (AMD EPYC).", "Together these used 55 vCPU-minutes."]}}